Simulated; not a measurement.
{"formula": "Ba3Sr2Ca3", "space_group": "Immm", "property": "orbital make-up of the electronic states", "method": {"name": "r²SCAN, with Löwdin's projections of the states", "program": "our DFT code", "known_error": "In our tests on 61 crystals, our DFT code and VASP agreed within 0.05 eV on a centre and 1 point on a share nine times in ten, but another choice of orbitals often changes a share by 10 to 60% of itself, and typically moves a centre by 0.1 eV, or by 0.3 for an early metal's d and 0.7 for a metal's p."}, "notes": ["Our DFT code projects the states on free atoms' orbitals, made orthogonal by Löwdin's method, and our own script averages over energy, so counts and shares are approximate."], "caution": "The crystal's structure or ground state is in some doubt; see the notes after the results.", "structure": {"cell": {"a": 4.743, "b": 6.816, "c": 27.261}, "sites": [["Ba", "2a", 0, 0, 0], ["Ba", "4j", 0.5, 0, 0.3752], ["Sr", "4i", 0, 0, 0.2428], ["Ca", "2c", 0.5, 0.5, 0], ["Ca", "4j", 0.5, 0, 0.1235]], "relaxed_in": "r²SCAN", "starting_structure": "a calculated one from the Alexandria database"}, "values": {"filled_shells": null, "shares_at_the_fermi_level_percent": null}, "ground_state": {"method": "r²SCAN", "program": "our DFT code", "energy_above_hull_meV_per_atom": 19, "magnetic_order": "ferromagnetic", "kind_of_order_is_decided_in_this_method": false}, "notes_on_the_results": {"notes": ["A run for this analysis departs from the ground state's: the energy differs by over 25 meV per atom and a moment differs by 0.35 μB. So one of the two isn't converged, or they are in different states. For that reason its figures, which follow, don't count as the crystal's values. Filled states per atom, of the shells that this analysis covers, with their centre, and in brackets their mean energies around the 10% and the 90% mark: Ba 5p, 6.0 electrons at −14.49 eV (−14.56 to −14.39). Energies are from the Fermi level, and states are counted down to −17 eV. A shell may have gaps between its marks, and a little weight in a distant band can pull either one far out.", "A run for this analysis departs from the ground state's: the energy differs by over 25 meV per atom and a moment differs by 0.35 μB. So one of the two isn't converged, or they are in different states. For that reason its figures, which follow, don't count as the crystal's values. States at the Fermi level, per eV and per atom of each element: Ba 5d 0.699, Sr 4d 0.411 and Ca 3d 0.280. So the states there are 49% Ba 5d, 19% Sr 4d, 20% Ca 3d and 12% in other orbitals. The d shells of Ba, Sr and Ca are wide enough to take in part of their neighbours' states, so their shares can be too high. All the states, of both spins, per eV and atom: 0.537 at the Fermi level. Below it they average 1.384 over 0.3 eV and 0.920 over 1.5 eV, and above it 1.827 and 1.824. Averaged over about 0.1 eV, the curve that gives those means has 1.488 at its own Fermi level, so the figures at the Fermi level depend much on how the states are smeared and sampled. Within 1.5 eV of the Fermi level, and averaged over about 0.1 eV, that density is highest (2.87) at +1.30 eV. It is lowest (0.61) at the lower end of that range.", "The remaining notes are on the crystal's structure and ground state.", "The magnetic order is undecided, since no order with opposed spins was tried. DFT often gives a metal weak moments that the real one lacks, so this one's may not be real."]}, "run_times": {"this_property": ["Our DFT code, r²SCAN single point with density of states, 8 runs (8 atoms, 14×14×14 k-mesh for the density of states, spin-polarised): from 5.5 min (8×8×8 k-mesh) to 23 min (12×12×12 k-mesh) on 16 vCPUs (AMD EPYC), summing to 94 min.", "Of these, the runs added for the analysis of the shells (methods run: r²SCAN) used 13 vCPU-hours.", "Of these, the runs added for the analysis of the Fermi level (methods run: r²SCAN) used 12 vCPU-hours.", "A calculation may also rest on runs that weren't added for it."]}}